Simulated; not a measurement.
{"formula": "NbSiSb", "space_group": "P4/nmm", "property": "optical response and colour of a metal", "method": {"name": "r²SCAN", "program": "dft", "known_error": "In our tests on 21 metals, its reflectance near 633 nm missed the measured one by 4 percentage points in the median, but by 19 to 28 in copper, TiN and AuAl₂, and in an earlier test by 38 in VN."}, "notes": ["The spectrum is that of independent particles, without local fields or spin–orbit coupling. The free electrons' damping isn't calculated, but taken as 0.1 eV. The transitions between bands are smeared by 0.1 eV, and their lifetimes, which would smooth peaks and dips, are left out.", "A reflectance is a flat surface's at normal incidence, and the colour is that of its mirror reflection in daylight. They and ε are means over polarisations. The film is free-standing and has that mean ε, and the sunlight is AM1.5G. The sphere is far smaller than the wavelength, and a value for a range is a mean over photon energy.", "The lowest plasmon is taken as the first energy at which ε₁ rises through zero with an ε₂ under 2, or under 5 if that zero is sharp. The strongest peak of energy loss can lie far higher. Over 8 eV ε₁ often grazes zero, so the plasmon can be many eV wide, and another zero could have counted. Its energy hasn't been tested against measurement."], "values": {"unscreened_plasma_energy_of_free_electrons_eV": 2.39, "least_unscreened_plasma_energy_over_polarisations_eV": 2.32, "polarisation_of_plasmon_and_onset": "none, as they are those of the mean ε", "lowest_plasmon_eV": 19.16, "interband_onset_eV": null, "reflectance_percent": {"450 nm": 56, "550 nm": 49, "633 nm": 47, "650 nm": 48}, "permittivity_at_633_nm": {"ε1": 20, "ε2": 16}, "interband_ε2": {"0.5 eV": 13, "0.75 eV": 14, "1 eV": 15, "1.25 eV": 13, "1.5 eV": 13, "2 eV": 16, "3 eV": 26, "5 eV": 20}, "colour_CIELAB": {"L*": 76, "a*": 0, "b*": -6, "C*": 6}, "sunlight_absorbed_by_an_opaque_piece_percent": 52, "daylight_through_a_10_nm_film_percent": 20, "width_of_hyperbolic_range_eV": 0.0, "absorption_of_a_small_sphere_in_water_um2_per_um3": {"400 to 700 nm": 5.9, "700 to 1350 nm": 2.7}, "mean_interband_ε2_from_800_to_2500_nm": 14}, "structure": {"origin_choice": 2, "cell": {"a": 3.655, "c": 8.214}, "sites": [["Nb", "2c", 0.25, 0.25, 0.2391], ["Si", "2a", 0.75, 0.25, 0], ["Sb", "2c", 0.25, 0.25, 0.6164]], "relaxed_in": "r²SCAN", "starting_structure": "a calculated one from the Materials Cloud three-dimensional crystals database, as copied in the data set Massive Atomic Diversity"}, "ground_state": {"method": "r²SCAN", "program": "dft", "energy_above_hull_meV_per_atom": 0, "magnetic_order": "none"}, "notes_on_the_results": {"notes": ["The free electrons' plasma energy is 2.39 eV (2.4 across c and 2.3 along c). The mean ε₁ first rises through zero at 0.45 eV, but with an ε₂ of 19 that is too damped to count as a plasmon. The lowest zero that is sharp, or has little loss, is the plasmon at 19.16 eV.", "Up to 8 eV, the mean ε₂ of the transitions between bands has local peaks of 30 at 2.8 eV and 20 at 4.9 eV. It is already over 1 at 0.3 eV, the lowest energy that is looked at, so no onset is given. A clear window, in which it stays under 1 just above the plasmon, is looked for only where the plasmon lies under 5 eV.", "At 633 nm, depending on the polarisation, it reflects 46% across c and 50% along c, a contrast of 3 points by the unrounded values.", "The absorption of a small sphere of it in water has no strong, clear peak between 0.5 and 5 eV, but rises to 27 μm² per μm³ by 5 eV. The sphere's plasmon needs ε₁ near −3.5 and a small ε₂.", "From 3.19 eV to 4.80 eV, ε₁ is negative for one polarisation and positive for another, and that is the widest of several such stretches. But to count as hyperbolic it has to be larger in size than ε₂ in both, and no such range is 0.05 eV wide. Within that stretch it comes nearest at 3.48 eV, where ε is 4.8 + 24i across c and −3.1 + 22i along c."]}, "run_times": {"this_property": ["r²SCAN single point with independent-particle optics (6 atoms, 576 k-points, 43 empty bands): 2.7 min on 4 vCPUs (AMD EPYC)."]}}